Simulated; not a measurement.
{"formula": "MgBe2Te3", "space_group": "Cc", "property": "relaxed structure and formation energy", "method": {"name": "r²SCAN+rVV10", "program": "our DFT code", "known_error": "On compounds with a large volume per atom in our tests, it missed measured formation enthalpies by 0.06 eV per atom and volumes by 1.7% on average. Its competing phases and elements may have used any of our builds. Put on one zero, their energies agreed within 0.13 meV per atom in nine of ten, but about one magnetic run in fifty ended in another state."}, "notes": ["A learned potential took the relaxation's first steps, and DFT finished it. No distortion of lower symmetry was looked for, except any that an order of spins or orbitals brings, so the crystal may be unstable against one.", "The values with spin–orbit coupling rest on a further run, with no atom moved. All the others leave it out. In our tests on six compounds, our DFT code and VASP differed by 0.01 eV per atom on average in the coupling's effect on the formation energy.", "The hull is built from a list of measured and predicted phases of these elements, in the same method. Most of those were relaxed by a learned potential and then loosely by DFT, which in a few left the potential's cell as it was.", "A label such as Be1 counts that element's sites, in the structure's order.", "The formation energy is relative to hcp Mg, hcp Be and trigonal Te.", "Our list of phases has no other structure of this formula, so none was compared.", "The gap in r²SCAN+rVV10 is typically 20 to 30% too narrow, by our tests.", "With spin–orbit coupling a gap in r²SCAN+rVV10 is usually too narrow, so it needn't be nearer the real one than the gap without."], "structure": {"cell": {"a": 7.219, "b": 12.614, "c": 7.152, "beta": 108.58}, "sites": [["Mg", "4a", 0, 0.0862, 0], ["Be", "4a", 0.0011, 0.4165, 0.9937], ["Be", "4a", 0.497, 0.2427, 0.9929], ["Te", "4a", 0.3554, 0.3986, 0.0976], ["Te", "4a", 0.3602, 0.233, 0.6262], ["Te", "4a", 0.4034, 0.08, 0.1295]], "relaxed_in": "r²SCAN+rVV10", "before_relaxation": {"source": "a calculated one from the Alexandria database", "space_group": "Cc", "cell": {"a": 7.267, "b": 12.694, "c": 7.2, "beta": 108.55}, "sites": [["Mg", "4a", 0, 0.0867, 0], ["Be", "4a", 0.0007, 0.4168, 0.9949], ["Be", "4a", 0.4971, 0.2429, 0.9942], ["Te", "4a", 0.3543, 0.3984, 0.0971], ["Te", "4a", 0.3598, 0.2322, 0.6279], ["Te", "4a", 0.4045, 0.0802, 0.131]]}}, "values": {"formation_energy_eV_per_atom": -0.606, "energy_above_hull_meV_per_atom": 45, "cohesive_energy_eV_per_atom": 3.46, "band_gap_eV": 2.38, "gap_is_direct": false, "least_direct_gap_eV": 2.7, "density_g_per_cm3": 4.57, "volume_Å3_per_atom": 25.72, "magnetic_order": "none", "formation_energy_with_spin_orbit_eV_per_atom": -0.595, "band_gap_with_spin_orbit_eV": 2.12, "least_direct_gap_with_spin_orbit_eV": 2.67, "dimensions_of_bonding": 3, "is_polar": true, "nearest_neighbours_Å": {"Be–Te": 2.44, "Mg–Te": 2.74}, "neighbours": {"Mg": "4 Te (1 at 2.74 and 3 at 2.76 Å) [MgTe₄ tetrahedron, angles 103 to 115°]", "Be1": "4 Te (1 at 2.44, 2 at 2.47 and 1 at 2.48 Å) [BeTe₄ tetrahedron, angles 104 to 114°]", "Be2": "4 Te at 2.44 to 2.51 Å [BeTe₄ tetrahedron, angles 106 to 115°]", "Te1": "2 Be at 2.44 Å (119° apart) and 2 Mg at 2.74 and 2.76 Å", "Te2": "3 Be (1 at 2.47, 1 at 2.49 and 1 at 2.51 Å) and 1 Mg at 2.76 Å", "Te3": "3 Be (1 at 2.46, 1 at 2.47 and 1 at 2.48 Å) and 1 Mg at 2.76 Å"}, "lowest_mixture_of_other_formulas": [{"formula": "BeTe", "space_group": "F-43m", "share_of_atoms": 0.667, "formation_energy_eV_per_atom": -0.461, "structure_is_from": "the Materials Project"}, {"formula": "MgTe", "space_group": "P6_3mc", "share_of_atoms": 0.333, "formation_energy_eV_per_atom": -1.029, "structure_is_from": "the Materials Project"}], "energy_above_that_mixture_meV_per_atom": 45}, "notes_on_the_results": {"notes": ["Through its 4 Te, Mg shares corners with 2 Mg (Mg–Te–Mg 99°) and 10 Be. Through its 4 Te, each Be shares corners with 5 Mg and 7 Be (Be–Te–Be 112 to 119°).", "No moments survive from a start with parallel spins.", "The band gap is indirect, from Γ to the zone-boundary point k = (0, 1, 0). The least direct gap lies at the zone-boundary point k = (0, 1, 0). Here k is in the reciprocal axes of the conventional cell."]}, "run_times": {"relaxation_and_ground_state": ["The learned potential PET-MAD, first guess at the structure, which DFT may not use (12 atoms): 20 s on 4 vCPUs (AMD EPYC).", "Our DFT code, r²SCAN+rVV10 single point, 2 runs (12 atoms): 11 s (3×3×3 k-mesh) and 29 s (36 k-points, spin-polarised) on 4 vCPUs (AMD EPYC).", "Our DFT code, r²SCAN+rVV10 single point (12 atoms, 135 k-points): 10 s on 16 vCPUs (AMD EPYC).", "Our DFT code, r²SCAN+rVV10 relaxation (12 atoms, 36 k-points, 4 steps): 10 s on 16 vCPUs (AMD EPYC).", "Our DFT code, r²SCAN+rVV10 single point with band energies (12 atoms, 36 k-points, bands at 79 k-points): 11 s on 16 vCPUs (AMD EPYC).", "Our DFT code, r²SCAN+rVV10 single point with band energies, 2 runs (12 atoms, 36 k-points): 16 s (bands at 8 k-points) and 19 s (bands at 20 k-points) on 4 vCPUs (AMD EPYC).", "Our DFT code, r²SCAN+rVV10+SOC single point with band energies, 2 runs (12 atoms, 3×3×3 k-mesh): 18 s (with a search for the band edges over many further k-points) and 19 s (bands at 11 k-points) on 16 vCPUs (AMD EPYC).", "Together these used 24 vCPU-minutes."]}}